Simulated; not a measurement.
{"formula": "Cs2Mn(AsO4)(CO3)", "space_group": "P2_1/m", "property": "electric field gradients and quadrupole couplings", "method": {"name": "r²SCAN+U (U = 1.7 eV on Mn)", "program": "dft", "known_error": "In our tests on 74 crystals, none a known magnet or with a U, 83 quadrupole couplings lay typically 10% from the measured ones, but small ones can be far off, and in four salts with nearly degenerate d orbitals Fe's Mössbauer splittings were mostly 1.6 to 3 times too large."}, "notes": ["The gradients are for atoms at rest. Vzz is the tensor's principal value of largest size. A coupling is the size of eQVzz/h, for the isotope's tabulated quadrupole moment Q (Stone, IAEA, INDC(NDS)-0833, 2021). A site's number counts its element's sites in the structure's order.", "The gradients are those of the magnetic state, whose order, uneven filling of the orbitals or slight distortion can give a site a gradient or an asymmetry that the structure's symmetry forbids. Where it makes a site's atoms differ, the largest is given. An NQR line leaves out the hyperfine field of that order, which would split it.", "The remaining notes are on the crystal's structure and ground state.", "In our tests on oxides, the gap in r²SCAN with a U missed measured ones by 0.5 eV on average, and was about as often too wide as too narrow.", "r²SCAN+U can choose the wrong magnetic order, or give one to a crystal that really has none."], "caution": "The crystal's structure or ground state is in some doubt; see the notes after the results.", "values": {"sites": {"Cs": {"Vzz_1e21_V_per_m2": 6.09, "asymmetry": 0.7, "isotope": "133Cs", "quadrupole_coupling_size_MHz": 0.505, "highest_NQR_line_MHz": 0.103}, "Mn": {"Vzz_1e21_V_per_m2": 4.57, "asymmetry": 0.51, "isotope": "55Mn", "quadrupole_coupling_size_MHz": 36.4, "highest_NQR_line_MHz": 10.5}, "C": {"Vzz_1e21_V_per_m2": 2.71, "asymmetry": 0.53}, "As": {"Vzz_1e21_V_per_m2": -10.3, "asymmetry": 0.43, "Vzz_axis": "along b", "isotope": "75As", "quadrupole_coupling_size_MHz": 77.7, "highest_NQR_line_MHz": 40.1}, "O1": {"Vzz_1e21_V_per_m2": 9.71, "asymmetry": 0.14, "isotope": "17O", "quadrupole_coupling_size_MHz": 6.01, "highest_NQR_line_MHz": 1.8}, "O2": {"Vzz_1e21_V_per_m2": -11.6, "asymmetry": 0.63, "isotope": "17O", "quadrupole_coupling_size_MHz": 7.17, "highest_NQR_line_MHz": 2.02}, "O3": {"Vzz_1e21_V_per_m2": 13.1, "asymmetry": 0.41, "isotope": "17O", "quadrupole_coupling_size_MHz": 8.08, "highest_NQR_line_MHz": 2.35}, "O4": {"Vzz_1e21_V_per_m2": 9.86, "asymmetry": 0.28, "isotope": "17O", "quadrupole_coupling_size_MHz": 6.1, "highest_NQR_line_MHz": 1.8}, "O5": {"Vzz_1e21_V_per_m2": 12.8, "asymmetry": 0.34, "isotope": "17O", "quadrupole_coupling_size_MHz": 7.9, "highest_NQR_line_MHz": 2.32}, "O6": {"Vzz_1e21_V_per_m2": 13.9, "asymmetry": 0.08, "isotope": "17O", "quadrupole_coupling_size_MHz": 8.62, "highest_NQR_line_MHz": 2.58}}}, "structure": {"cell": {"a": 5.572, "b": 8.098, "c": 10.15, "beta": 93.2}, "sites": [["Cs", "4f", 0.2642, 0.0307, 0.2851], ["Mn", "2e", 0.2031, 0.25, 0.881], ["C", "2e", 0.2821, 0.25, 0.6521], ["As", "2e", 0.7203, 0.25, 0.0767], ["O", "2e", 0.0657, 0.25, 0.6954], ["O", "2e", 0.3336, 0.25, 0.5358], ["O", "2e", 0.4129, 0.25, 0.0323], ["O", "2e", 0.4437, 0.25, 0.7521], ["O", "2e", 0.884, 0.25, 0.9379], ["O", "4f", 0.228, 0.5746, 0.8392]], "relaxed_in": "r²SCAN+U (U = 1.7 eV on Mn)", "starting_structure": "a calculated one from the Open Quantum Materials Database"}, "ground_state": {"method": "r²SCAN+U", "program": "dft", "energy_above_hull_meV_per_atom": 34, "magnetic_order": "antiferromagnetic"}, "notes_on_the_results": {"notes": ["By Löwdin's projections, As's p orbital along the axis of Vzz holds 0.67 electrons, and the two across it 0.67 each on average. These counts move charge from anions to cations, so they compare only between sites with like neighbours, and to about 0.03 electron. In our tests an imbalance of under 0.2 electron followed the gradient poorly.", "The remaining notes are on the crystal's structure and ground state.", "The electrons with a U may settle in several states, and this is the lowest that a search found in this cell."]}, "run_times": {"this_property": ["r²SCAN+U single point with electric field gradients (48 atoms, 48 k-points, spin-polarised): 2.4 min on 16 vCPUs (Intel Xeon).", "r²SCAN+U single point (48 atoms, 48 k-points, spin-polarised): 3.0 min on 16 vCPUs (Intel Xeon).", "Together these used 87 vCPU-minutes."]}}